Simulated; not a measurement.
{"formula": "Mg2TaN3", "space_group": "C2/m", "property": "point defect", "of": {"defect": "C on N's site", "site": ["N", "4i", 0.2308, 0, 0.7377]}, "method": {"name": "HSE06 supercell at one k-point, with the atoms held where r²SCAN left them after a search in PBEsol, and corrected for its size", "program": "VASP 6.6.1, with our DFT code for the band gap and the permittivities, and pydefect 0.10.1 for the correction", "known_error": "Only two deep acceptors' levels were checked, which were 0.06 and 0.13 eV deeper than measured; it binds localised holes less deeply than our study in r²SCAN, by up to 2 eV in the widest gaps."}, "notes": ["Charges from +1 to −1 were calculated, in a supercell of 96 atoms whose images lie 10.7 Å apart. There, at one mean-value k-point, away from Γ, VASP relaxed nine defect structures with PBEsol, and then, with r²SCAN, the best at each charge that the defect held. A relaxation stops, often at its first step in the second functional, once it is predicted to gain under 4 meV more in the first or 8 meV in the second, and that gain is counted. One that runs out of steps may have up to 50 meV left. The size correction (after Kumagai and Oba) uses a static permittivity of 22 to 81 by axis. Of two sites it is on the one that is lowest at a charge of −1, by 0.04 eV in PBEsol. Its other charges were started only there, and on another site its levels may differ.", "Only the nearest neighbours are listed, so longer bonds may be left out.", "The remaining notes are on the crystal's structure and ground state.", "The gap in r²SCAN is typically 20 to 30% too narrow, by our tests."], "caution": "Some of these results are doubtful; see the notes after them.", "structure": {"cell": {"a": 5.35, "b": 9.251, "c": 5.351, "beta": 109.64}, "sites": [["Mg", "2a", 0, 0, 0], ["Mg", "2d", 0, 0.5, 0.5], ["Mg", "4g", 0, 0.3372, 0], ["Ta", "4h", 0, 0.168, 0.5], ["N", "4i", 0.2308, 0, 0.7377], ["N", "8j", 0.2479, 0.1743, 0.2672]], "relaxed_in": "r²SCAN", "starting_structure": "a guess, made by putting other elements into another crystal's structure, and relaxing or resizing it with learned potentials"}, "values": {"host_band_gap_eV": 2.13, "stable_charges": [0, -1], "further_charges_may_be_stable": true, "transition_levels": [{"charges": "0/-1", "above_valence_band_eV": 0.28, "below_conduction_band_eV": 1.86}]}, "ground_state": {"method": "r²SCAN", "program": "our DFT code", "energy_above_hull_meV_per_atom": 0, "magnetic_order": "none"}, "notes_on_the_results": {"notes": ["VASP then ran HSE06 on two of the defect's structures and on the perfect cell, with the atoms held. Those are the states that were stable in r²SCAN or might become so, and the hybrid hasn't tested any other charge. The valence-band top is the perfect cell's highest level, moved by r²SCAN's step from its k-point to the true top, and the gap of 2.1 eV is HSE06's by our DFT code. These values leave out spin–orbit coupling, which narrows the ground state's gap by 0.03 eV.", "As the Fermi level rises through the gap, the defect's charge goes from 0 to −1. (0/−1) lies 0.28 eV above the valence-band top and 1.86 eV below the conduction-band bottom. No positive state was found to be stable in the gap (but no starting structure put a second hole into the first one's distortion).", "Counting from the valence-band top, the study from r²SCAN's energies, in the same gap, has (0/−1) at 0.21 eV. That study's energy at a charge of 0 isn't plain r²SCAN's, whose self-interaction tends to spread a carrier. The trapped hole's energy is taken from its orbital, as calculated in the same structure without that carrier.", "At a charge of −1, it has 2 Ta at 2.04 Å and 4 Mg at 2.19 to 2.25 Å, where N had 2 Ta at 2.12 Å and 4 Mg at 2.16 to 2.23 Å. At a charge of 0, with one unpaired electron and 40% of the atoms' spin on one C, it has 2 Ta at 2.12 Å and 4 Mg at 2.20 to 2.29 Å, where N had 2 Ta at 2.12 Å and 4 Mg at 2.16 to 2.23 Å.", "At a charge of 0, HSE06 leaves a force of 0.8 eV/Å, net of any in the perfect cell, on an atom, so that state might gain up to some tenths of an eV by relaxing."]}, "run_times": {"this_property": ["Our DFT code, r²SCAN single point (12 atoms, 84 k-points): 6 s on 4 vCPUs (AMD EPYC).", "Our DFT code, HSE06 single point with band energies (12 atoms, 84 k-points, bands at 2 k-points): 51 s on 16 vCPUs (AMD EPYC).", "Our DFT code, r²SCAN single point with band energies (12 atoms, 180 k-points, bands at 4 k-points): 6 s on 4 vCPUs (AMD EPYC).", "Our DFT code, r²SCAN DFPT Γ-point phonons, permittivity and Born charges with their ground state (12 atoms, 5×5×5 k-mesh, further k-points of its own for the field's response): 26 s on 16 vCPUs (AMD EPYC).", "pydefect, finite-size charge corrections, 15 runs: 2 to 5 s each on 4 vCPUs, summing to 49 s.", "Its runs, timed or not, include those on the perfect crystal, and the semilocal search for the defect's structures."]}}